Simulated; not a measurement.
{"formula": "BAs", "space_group": "F-43m", "property": "effective masses", "method": {"name": "r²SCAN without spin–orbit coupling or phonons, as the bare bands' conductivity masses, averaged over each edge's carriers at 300 K", "program": "The DFT code and BoltzTraP2 26.3.1", "known_error": "In our tests against HSE06 with spin–orbit coupling, r²SCAN's mean masses were 8% off for the electrons of 12 semiconductors and 13% off for the holes of nine, which were mostly too light."}, "notes": ["The distance to the next band is the least at one k-point, among the states within 0.1 eV of the edge.", "Spin–orbit coupling splits a degenerate valence top, and in our tests on nine cubic crystals made the holes' density-of-states mass 1.8 times lighter.", "Coordinates of k are in the reciprocal axes of the conventional cell.", "The remaining notes are on the crystal's structure and ground state.", "The gap in r²SCAN is typically 20 to 30% too narrow, by our tests."], "caution": "Some of these results are doubtful; see the notes after them.", "structure": {"cell": {"a": 4.784}, "sites": [["B", "4a", 0, 0, 0], ["As", "4c", 0.25, 0.25, 0.25]], "relaxed_in": "r²SCAN", "starting_structure": "a measured one from the Crystallography Open Database"}, "values": {"electron_mass_mₑ": 0.3, "electron_density_of_states_mass_mₑ": 1.2, "effective_density_of_conduction_states_at_300_K_per_cm3": 3.3e+19, "conduction_bottom_at": "near k = (0.78, 0, 0)", "distance_to_the_next_conduction_band_eV": 0.47, "hole_mass_mₑ": 0.28, "hole_density_of_states_mass_mₑ": 0.97, "effective_density_of_valence_states_at_300_K_per_cm3": 2.4e+19, "valence_top_at": "Γ", "distance_to_the_next_valence_band_eV": 0.0}, "ground_state": {"method": "r²SCAN", "program": "dft", "energy_above_hull_meV_per_atom": 19, "magnetic_order": "none"}, "notes_on_the_results": {"notes": ["Three bands meet at the valence top.", "A check of the slopes at some points suggests that the interpolation makes the holes about 7% too light."]}, "run_times": {"this_property": ["r²SCAN single point with band energies, 7 runs (2 atoms, 7×7×7 k-mesh): from 1 s (bands at 1 k-point) to 3 s (bands at 320 k-points) on 4 vCPUs (AMD EPYC), summing to 16 s.", "BoltzTraP2, band interpolation and Boltzmann transport (2 atoms, 5 bands, 648 irreducible k-points): 93 s on 4 vCPUs (AMD EPYC).", "Together these used 7.3 vCPU-minutes."]}}